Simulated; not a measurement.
{"series": "Single impacts of O on fluorinated monoclinic HfO₂(-111), with 18.3 F per nm², along the normal, aimed at a point 0.1 Å from the highest Hf atom", "what_changes": "the impact's energy", "about": "These values are gathered from the members' own records, and the series may have further members that aren't given here. A pair of members is compared in the methods that have both. The methods disagree on it if two put it in opposite orders, each by more than any stated margin, and it's otherwise too close to tell if one is within that margin. Signs are counted likewise. A percentage is null where the mean size is within the margin. Agreement between methods doesn't show that they're right.", "quantities": [{"quantity": "the projectile's greatest depth beneath the host's highest atom, in Å", "methods_and_checks": ["Each value is from one trajectory of a neutral atom into a slab at rest, by Born–Oppenheimer dynamics in VASP in the functional that is named. It hasn't been checked against measurements."], "members": [{"member": "5 eV", "note": "Its own record lists a doubt.", "r²SCAN": -1.14}, {"member": "25 eV", "note": "Its own record lists a doubt.", "r²SCAN": -0.97}]}, {"quantity": "the greatest kinetic energy of any of the slab's atoms, in eV", "methods_and_checks": ["Each value is from one trajectory of a neutral atom into a slab at rest, by Born–Oppenheimer dynamics in VASP in the functional that is named. It hasn't been checked against measurements."], "members": [{"member": "5 eV", "note": "Its own record lists a doubt.", "r²SCAN": 2.3}, {"member": "25 eV", "note": "Its own record lists a doubt.", "r²SCAN": 11.86}]}, {"quantity": "the potential energy at the step with the greatest force on the projectile, in eV", "methods_and_checks": ["Single points in VASP on structures from one r²SCAN trajectory for each member, counted from the slab at rest and the projectile far away. All the methods share those structures, and what an impact leaves is partly chance, so their agreement doesn't make a jump between members a trend. No such energy has been checked against a measurement."], "members": [{"member": "5 eV", "note": "Its own record lists a doubt.", "r²SCAN": 3.55, "r²SCAN+rVV10": 3.46, "PBEsol": 2.51, "RPBE": 3.49}, {"member": "25 eV", "note": "Its own record lists a doubt.", "r²SCAN": 9.51, "r²SCAN+rVV10": 9.43, "PBEsol": 8.48, "RPBE": 9.65}], "agreement": {"margin": 0.2, "all methods": {"on_each_member's_sign": {"agree": 2, "disagree": 0}, "on_each_pair's_order": {"agree": 1, "disagree": 0}}, "r²SCAN+rVV10 against r²SCAN": {"on_each_member's_sign": {"agree": 2, "disagree": 0}, "on_each_pair's_order": {"agree": 1, "disagree": 0}, "mean_difference": -0.085, "mean_absolute_difference_as_percent_of_the_mean_size": 1.3, "mean_absolute_difference_in_changes_between_members_as_percent_of_their_mean_size": 0.2}, "PBEsol against r²SCAN": {"on_each_member's_sign": {"agree": 2, "disagree": 0}, "on_each_pair's_order": {"agree": 1, "disagree": 0}, "mean_difference": -1.03, "mean_absolute_difference_as_percent_of_the_mean_size": 15.8, "mean_absolute_difference_in_changes_between_members_as_percent_of_their_mean_size": 0.2}, "RPBE against r²SCAN": {"on_each_member's_sign": {"agree": 2, "disagree": 0}, "on_each_pair's_order": {"agree": 1, "disagree": 0}, "mean_difference": 0.04, "mean_absolute_difference_as_percent_of_the_mean_size": 1.5, "mean_absolute_difference_in_changes_between_members_as_percent_of_their_mean_size": 3.4}}}, {"quantity": "the lasting energy of the relaxed slab and of all that left it, in eV", "methods_and_checks": ["Single points in VASP on structures from one r²SCAN trajectory for each member, counted from the slab at rest and the projectile far away. All the methods share those structures, and what an impact leaves is partly chance, so their agreement doesn't make a jump between members a trend. No such energy has been checked against a measurement. The periodic cells are small, which can change what leaves and the damage. Such cells were tested against much larger ones with Ar, on a learned potential. Where either cell lost an atom off its top, both lost as many in about 70%. The counts of broken bonds differed by 28% of their mean. Bonds are judged by distance."], "members": [{"member": "5 eV", "note": "Its own record lists a doubt.", "r²SCAN": -0.09, "r²SCAN+rVV10": -0.14, "PBEsol": -0.91, "RPBE": -0.3}, {"member": "25 eV", "note": "Its own record lists a doubt.", "r²SCAN": 0.53, "r²SCAN+rVV10": 0.71, "PBEsol": 0.59, "RPBE": -0.29}], "agreement": {"margin": 0.3, "all methods": {"on_each_member's_sign": {"agree": 0, "disagree": 0, "too_close_to_tell": 2}, "on_each_pair's_order": {"agree": 0, "disagree": 0, "too_close_to_tell": 1}}, "r²SCAN+rVV10 against r²SCAN": {"on_each_member's_sign": {"agree": 1, "disagree": 0, "too_close_to_tell": 1}, "on_each_pair's_order": {"agree": 1, "disagree": 0}, "mean_difference": 0.065, "mean_absolute_difference_as_percent_of_the_mean_size": 37.1, "mean_absolute_difference_in_changes_between_members_as_percent_of_their_mean_size": 37.1}, "PBEsol against r²SCAN": {"on_each_member's_sign": {"agree": 1, "disagree": 0, "too_close_to_tell": 1}, "on_each_pair's_order": {"agree": 1, "disagree": 0}, "mean_difference": -0.38, "mean_absolute_difference_as_percent_of_the_mean_size": 141.9, "mean_absolute_difference_in_changes_between_members_as_percent_of_their_mean_size": 141.9}, "RPBE against r²SCAN": {"on_each_member's_sign": {"agree": 0, "disagree": 0, "too_close_to_tell": 2}, "on_each_pair's_order": {"agree": 0, "disagree": 0, "too_close_to_tell": 1}, "mean_difference": -0.515, "mean_absolute_difference_as_percent_of_the_mean_size": 166.1, "mean_absolute_difference_in_changes_between_members_as_percent_of_their_mean_size": 98.4}}}]}